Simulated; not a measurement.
{"formula": "GaSnSe", "space_group": "R-3m", "property": "relaxed structure and formation energy", "method": {"name": "r²SCAN+rVV10", "program": "dft", "known_error": "On layered crystals in our tests, it missed measured formation enthalpies by 0.08 eV per atom and volumes by 1.9% on average. Its competing phases and elements may have used any of our builds. Put on one zero, their energies agreed within 0.13 meV per atom in nine of ten, but about one magnetic run in fifty ended in another state."}, "notes": ["The values with spin–orbit coupling rest on a further run, with no atom moved. All the others leave it out.", "The hull is built from a list of measured and predicted phases of these elements, in the same method. Most of those were relaxed by a learned potential and then loosely by DFT, which in a few left the potential's cell as it was.", "The states at the Fermi level are averaged over about 0.1 eV.", "The formation energy is relative to α-Ga, grey Sn and trigonal Se.", "Our list of phases has no other structure of this formula, so none was compared."], "caution": "Some of these results are doubtful; see the notes after them.", "values": {"formation_energy_eV_per_atom": -0.262, "energy_above_hull_meV_per_atom": 189, "cohesive_energy_eV_per_atom": 3.33, "band_gap_eV": 0.0, "states_at_fermi_level_per_eV_per_atom": 0.2, "unenhanced_sommerfeld_coefficient_mJ_per_K2_per_mol_of_atoms": 0.48, "density_g_per_cm3": 5.26, "volume_Å3_per_atom": 28.14, "magnetic_order": "none", "formation_energy_with_spin_orbit_eV_per_atom": -0.262, "band_gap_with_spin_orbit_eV": 0.0, "states_at_fermi_level_with_spin_orbit_per_eV_per_atom": 0.17, "dimensions_of_bonding": 2, "is_polar": false, "nearest_neighbours_Å": {"Ga–Se": 2.55, "Ga–Sn": 2.62}, "neighbours": {"Ga": "3 Se at 2.55 Å and 1 Sn at 2.62 Å [GaSe₃, with angles of 106°]", "Sn": "1 Ga at 2.62 Å and 3 Sn at 2.71 Å", "Se": "3 Ga at 2.55 Å [SeGa₃ trigonal pyramid]"}, "lowest_mixture_of_other_formulas": [{"formula": "GaSe", "space_group": "R3m", "share_of_atoms": 0.667, "formation_energy_eV_per_atom": -0.676, "structure_is_from": "the Materials Project"}, {"formula": "Sn", "share_of_atoms": 0.333}], "energy_above_that_mixture_meV_per_atom": 189}, "structure": {"cell": {"a": 4.086, "c": 35.032}, "sites": [["Ga", "6c", 0, 0, 0.2603], ["Sn", "6c", 0, 0, 0.1856], ["Se", "6c", 0, 0, 0.3787]], "relaxed_in": "r²SCAN+rVV10", "before_relaxation": {"source": "a guess, made by putting other elements into a structure that a learned potential had relaxed, and scaling its cell", "space_group": "R-3m", "cell": {"a": 4.104, "c": 37.927}, "sites": [["Ga", "6c", 0, 0, 0.2466], ["Sn", "6c", 0, 0, 0.1786], ["Se", "6c", 0, 0, 0.3892]]}}, "notes_on_the_results": {"notes": ["DFT reaches this structure both by itself and after a learned potential has taken the relaxation's first steps. No distortion of lower symmetry was looked for, except any that an order of spins or orbitals brings, so the crystal may be unstable against one.", "The crystal's relaxation moved far from the starting structure.", "Through its 3 Se, Ga shares corners with 6 Ga (Ga–Se–Ga 106°). That count leaves out Sn.", "The strongest bonds, judged by their lengths, form layers, and the shortest contact between those is Se–Se at 3.96 Å.", "No moments survive from a start with parallel spins.", "It has no gap, as the valence and conduction bands overlap, by at least 0.42 eV.", "With spin–orbit coupling it has no gap, as the valence and conduction bands overlap by at least 0.19 eV. Without it there is none, as they overlap by at least 0.42 eV. The two overlaps come from different k-points, so a change in them needn't all be the coupling's."]}, "run_times": {"relaxation_and_ground_state": ["The learned potential PET-MAD, first guess at the structure, which DFT may not use (6 atoms): 14 s on 4 vCPUs (AMD EPYC).", "r²SCAN+rVV10 single point, 4 runs (6 atoms): from 9 s (196 k-points, light settings) to 13 s (196 k-points, spin-polarised, light settings) on 4 vCPUs (AMD EPYC), summing to 44 s.", "r²SCAN+rVV10 relaxation, 2 runs (6 atoms): 16 s (256 k-points, 8 steps) and 19 s (675 k-points, 6 steps) on 16 vCPUs (AMD EPYC).", "r²SCAN+rVV10 relaxation, 3 runs (6 atoms): from 16 s (100 k-points, 4 steps) to 19 s (64 k-points, 10 steps) on 4 vCPUs (AMD EPYC), summing to 53 s.", "r²SCAN+rVV10 single point with band energies, 2 runs (6 atoms, 338 k-points): 12 s (bands at 140 k-points) and 13 s (bands at 497 k-points) on 16 vCPUs (AMD EPYC).", "r²SCAN+rVV10 single point with band energies, 2 runs (6 atoms, 338 k-points): 13 s (bands at 34 k-points) and 13 s (bands at 23 k-points) on 4 vCPUs (AMD EPYC).", "r²SCAN+rVV10 single point with density of states (6 atoms, 98 k-points, 784-point k-mesh for the density of states): 15 s on 4 vCPUs (AMD EPYC).", "r²SCAN+rVV10+SOC single point with density of states (6 atoms, 98 k-points, 784-point k-mesh for the density of states): 10 s on 16 vCPUs (AMD EPYC).", "r²SCAN+rVV10+SOC single point with band energies (6 atoms, 98 k-points, bands at 12 k-points): 7 s on 16 vCPUs (AMD EPYC).", "Together these used 31 vCPU-minutes."]}}